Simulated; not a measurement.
{"formula": "KPb2NpCl8", "space_group": "P2/m", "property": "band gap", "method": {"name": "HSE06, without phonons or spin–orbit coupling", "program": "dft", "known_error": "We have no test on such magnets, and in our tests on four magnetic dioxides of actinides HSE06 missed the measured gap by 0.3 eV on average."}, "notes": ["The least direct gap is taken within one spin.", "Spin–orbit coupling, which is left out, splits a partly filled f shell, and may change this gap markedly.", "Coordinates of k are in the reciprocal axes of the conventional cell.", "The remaining notes are on the crystal's structure and ground state.", "A partly filled 5f shell has several states in r²SCAN, and a calculation can end in one that is up to 0.1 eV per atom above the lowest, with another gap and another ranking of the magnetic orders.", "The ground state's moments on neptunium are the spins alone, without the orbital moments that spin–orbit coupling brings. The real moments on neptunium, and their order, may be quite different, or they may vanish.", "r²SCAN puts the filled 5f levels of neptunium too high and the empty ones too low, so the real gap may be much wider than r²SCAN's, as it was by 1.5 to 2 eV in our tests of three dioxides.", "r²SCAN+rVV10 can choose the wrong magnetic order, or give one to a crystal that really has none."], "caution": "The crystal's structure or ground state is in some doubt; see the notes after the results.", "structure": {"cell": {"a": 6.739, "b": 8.86, "c": 6.327, "beta": 90.33}, "sites": [["K", "1a", 0, 0, 0], ["Pb", "2l", 0.5, 0.2449, 0.5], ["Np", "1b", 0, 0.5, 0], ["Cl", "2m", 0.2575, 0, 0.6104], ["Cl", "2n", 0.2341, 0.5, 0.6419], ["Cl", "4o", 0.2535, 0.275, 0.1265]], "relaxed_in": "r²SCAN+rVV10", "starting_structure": "a calculated one from the Alexandria database"}, "values": {"band_gap_eV": 3.04, "gap_type": "indirect, but nearly direct", "valence_top_at": "zone-boundary point k = (0.5, 0.5, 0)", "conduction_bottom_at": "zone-boundary point k = (0.5, 0, 0)", "least_direct_gap_eV": 3.06, "least_direct_gap_at": "zone-boundary point k = (0.5, 0, 0)", "band_gap_with_spin_orbit_eV": null}, "ground_state": {"method": "r²SCAN+rVV10", "program": "dft", "energy_above_hull_meV_per_atom": 90, "band_gap_eV": 1.8, "band_gap_with_spin_orbit_eV": 1.07, "magnetic_order": "ferromagnetic", "kind_of_order_is_decided_in_this_method": false}, "notes_on_the_results": {"notes": ["Both edges belong to the majority spin.", "HSE06 with spin–orbit coupling isn't set up here for magnets. The change that the coupling makes in r²SCAN+rVV10 would leave a gap of 2.31 eV, but what it does to this partly filled shell there needn't hold in HSE06.", "The remaining notes are on the crystal's structure and ground state.", "The magnetic order is undecided, since the lowest states are too close to rank with confidence.", "The gap depends on the order: in r²SCAN+rVV10 and on the same k-points, another state, with opposed spins and no net moment, has a gap that is 0.06 eV wider.", "A run with spin–orbit coupling can settle in several states, so it was started both afresh and from the saved density of a run without the coupling. The start from the density gives the values with the coupling, since it ended 65 meV per Np atom below the fresh start, which had a gap of 1.09 eV. These starts can't rule out a still lower state. Each run that read the density was on the DFT code, and its time includes a repeat of the run that saved it."]}, "run_times": {"this_property": ["HSE06 single point with band energies, 2 runs (12 atoms, 24 k-points, bands at 5 k-points, spin-polarised): 6.2 to 7.4 min each on 16 vCPUs (Intel Xeon).", "PBEsol+U single point, 2 runs (12 atoms, 8 k-points, spin-polarised): 24 to 52 s each on 4 vCPUs (AMD EPYC).", "PBEsol+U search for the lowest filling of the orbitals (12 atoms, 8 k-points, spin-polarised, light settings): 40 s on 4 vCPUs (Intel Xeon).", "Together these used 3.7 vCPU-hours."]}}